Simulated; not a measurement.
{"formula": "Pr7Co6Al7", "space_group": "P4/mbm", "property": "magnetic ground state among collinear orders", "method": {"name": "r²SCAN", "program": "our DFT code", "known_error": "On metals of V to Ni other than oxides and halides in our tests, it told rightly whether a magnet has a net moment or is an antiferromagnet in 82 of 96, made strong magnets' net moments 14% too large on average, and gave moments to 13 of 22 that have no magnetic order. Its competing phases and elements may have used any of our builds. Put on one zero, their energies agreed within 0.13 meV per atom in nine of ten, but about one magnetic run in fifty ended in another state."}, "notes": ["The moments are spins alone, and a site's is that within a sphere whose radius is about 0.4 of its atom's shortest bond.", "A label such as Co1 counts that element's sites, in the structure's order.", "Pr is calculated as trivalent, with its 4f electrons held in the core, so their moment and levels are left out. Its PAW file is pslibrary's, regenerated with an added f projector that was set by agreement with VASP.", "r²SCAN puts the magnetic metals Cr, Fe and Co too low in energy beside many of their compounds, so one that has been made can seem unstable, most of all where that element is among its competing phases.", "Plain r²SCAN's moments in the antiferromagnetic metals that we tested were about right where the measured ones are large, but 1 to 2 μB too high where those are about 2 μB or less. Plain r²SCAN also gives moments, small or large, to many metals that have no magnetic order."], "caution": "Some of these results are doubtful; see the notes after them.", "structure": {"cell": {"a": 13.943, "c": 4.213}, "sites": [["Pr", "2a", 0, 0, 0], ["Pr", "4h", 0.133, 0.633, 0.5], ["Pr", "8i", 0.0451, 0.2613, 0], ["Co", "4h", 0.4272, 0.9272, 0.5], ["Co", "8i", 0.169, 0.7879, 0], ["Al", "2d", 0, 0.5, 0], ["Al", "4h", 0.2876, 0.7876, 0.5], ["Al", "8j", 0.1017, 0.8602, 0.5]], "relaxed_in": "r²SCAN", "starting_structure": "a measured one from the Crystallography Open Database"}, "values": {"magnetic_order_without_4f_moments": "antiferromagnetic", "kind_of_order_is_decided_in_this_method": true, "net_moment_without_4f_moments_μB_per_formula_unit": 0.0, "site_moments_without_4f_moments_μB": {"Co1": [1.28, -1.28], "Co2": [0.91, -0.91]}, "list_of_orders": [{"order": "the ground state's order (spins opposed in all of the Co1–Co1 pairs at 2.78 Å, all at 4.18 Å and all of the Co2–Co2 pairs at 5.29 Å)", "energy_meV_per_magnetic_atom": -28}, {"order": "spins opposed in all of the Co1–Co1 pairs at 2.78 Å, all at 4.18 Å and half of the Co2–Co2 pairs at 5.29 Å", "energy_meV_per_magnetic_atom": -27}, {"order": "spins opposed in all of the Co1–Co1 pairs at 2.78 Å, all at 4.18 Å and none of the Co2–Co2 pairs at 5.29 Å (0.6 to 1.2 μB on Co)", "energy_meV_per_magnetic_atom": -24}, {"order": "no moments", "energy_meV_per_magnetic_atom": 0}]}, "ground_state": {"method": "r²SCAN", "program": "our DFT code", "energy_above_hull_meV_per_atom": 84}, "notes_on_the_results": {"notes": ["By their coarse meshes of k-points, the list's energies can be several meV off.", "Spins are parallel out to 2.34 Å, and opposed in all of the Co1–Co1 pairs at 2.87 Å.", "This is the lowest state found from 48 collinear starts. The list's distances and energies, per Co, are from rougher runs with fewer k-points, on the structure relaxed from parallel spins. With the two compared states relaxed and with the full k-points, this state lies 39 meV per Co below the state without moments. The list leaves out further states, from −8.0 up.", "In its magnetic order, a distortion shifts atoms by up to 0.02 Å, which is averaged out in the structure that is given."]}}